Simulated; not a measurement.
{"material": "amorphous Ge₀.₆Al₀.₄O₁.₁N₀.₄₇ on Si", "family": "amorphous insulators on silicon, germanium and other cubic channels", "design": {"channel": "Si", "host": "Ge", "guest": "Al", "share": 0.4, "nitrogen": 0.3}, "what": "band alignment of amorphous Ge₀.₆Al₀.₄O₁.₁N₀.₄₇ and Si(001), as the mean of 10 stacks", "method": "A stack is periodic, with two abrupt interfaces on Si(001), and has no native oxide, interlayer, hydrogen or fixed charge. The insulator has just enough extra anions to take the electrons of the faces' cut bonds. The insulator was melted and quenched between the faces by the learned potential PET-MAD, with every mass set to 25 u, under restraints that keep the channel whole, its back bonds free of anions, the anions apart and the film unpolarised. Then r²SCAN relaxed it for up to about eight steps at one k-point, with the channel's inner planes held, and lined up the two sides by the potentials at their atoms. The insulator's edges are medians over 6 cells of the glass alone, which PET-MAD quenched and r²SCAN relaxed. They are from PBE0 with 1/ε∞ of exact exchange, in one snapshot of PET-MAD's zero-point and 300 K vibrations. The channel's edges are HSE06's at r²SCAN's lattice, with the valence edge raised as spin–orbit coupling raises r²SCAN's. The code is our DFT code, but for the channel's lattice and spin–orbit shift and the glass's ε∞, which are VASP's. The optical permittivity is from r²SCAN in VASP.", "check_against_measurements": {"summary": "This method failed its check, against internal photoemission from one group on 12 channels and photoemission from seven groups on silicon. Between channels, a change in the insulator's conduction edge over the channel's valence edge was 0.68 eV off (root mean square), where 0.5 was allowed and predicting no change gives 0.70. A change of insulator was 0.69 eV off for electrons, against 0.64, and 0.87 for holes, against 0.92. Without silica, both were about twice as far off as predicting no change. Against internal photoemission, the conduction edges of insulators other than silica lay 0.5 eV too low on silicon, on average, and 0.5 eV too high on germanium. Barriers for holes were 0.7 eV too high on average, and Al₂O₃'s and HfO₂'s on silicon 0.9 to 2.3 eV too high. Nine of the alloy channels weren't compared, SiGe among them. The channel's gap, which the barrier for electrons subtracts, is unchecked, as are the density, the permittivity and the bonds.", "properties": {}}, "caveats": ["The potential feels no long-range field, and it sets where the ions near the interface end up, and so the interface's dipole. Melting eight pairs again in r²SCAN moved their mean barriers by up to 0.7 eV, and the standard errors leave that out.", "A stack has a gap if r²SCAN gives it over 0.3 eV at its one k-point. The others are averaged in, and the mean is unsound if they are the majority.", "By our own rule, a cell is partly crystallised if its cations' strongest Bragg peak is over half a perfect crystal's. Glassy ones have 0.15 to 0.4 of it, and some lie between.", "The hybrid's gaps of these glasses can miss those of real films by about 2 eV either way. Silica's is 9.9 eV against a measured 8.9 (Afanas'ev and Stesmans, 2000)."], "percent_of_stacks_with_a_gap": 40.0, "channel_gap_ev": 1.117, "values": {"electron_barrier_ev": null, "hole_barrier_ev": null, "insulator_gap_ev": 5.122, "density_g_cm3": 3.638, "optical_permittivity": 3.116}, "standard_errors_of_sampling": {"electron_barrier_ev": 0.212, "hole_barrier_ev": 0.222, "insulator_gap_ev": 0.155, "density_g_cm3": 0.098, "optical_permittivity": 0.065}, "standard_deviation_between_stacks_ev": 0.618, "with_the_glass_edges_from": {"r2scan": {"electron_barrier_ev": null, "hole_barrier_ev": null}, "hse06": {"electron_barrier_ev": null, "hole_barrier_ev": null}, "dielectric_dependent_pbe0_at_rest": {"electron_barrier_ev": null, "hole_barrier_ev": null}}, "partly_crystallised_but_counted_with_the_rest": {"stacks": "0 of 10", "cells_of_the_glass": "0 of 6"}, "definitions": "The barrier for holes is the channel's valence edge less the insulator's, and that for electrons is the insulator's conduction edge less the channel's. By our own rule, the glass's valence edge passes over one filled level for every 20 anions, which in oxides usually puts it 0.2 to 0.7 eV under the highest, and with nitrogen can put it further. Its conduction edge passes over up to as many empty levels that are spread over fewer than ten atoms.", "notes_on_the_results": {"why_null": "Most of this design's stacks have no gap, so charge can cross their interfaces and pin the line-up. The mean barriers are left null, as are those of each stack with no gap."}, "run_times": ["r²SCAN and HSE06 on the channel's crystal in our DFT code (8 atoms): 26 s on 16 vCPUs (Intel Xeon).", "melt, quench and vibrations of the glass with PET-MAD, 6 runs (123 atoms): 1,290 to 2,899 s each on 4 vCPUs (AMD EPYC, Intel Xeon).", "r²SCAN relaxation of the glass in our DFT code, 6 runs (123 atoms): 88 to 394 s each on 16 vCPUs (AMD EPYC, Intel Xeon).", "levels of the glass in our DFT code, once with HSE06 and twice with dielectric-dependent PBE0, 6 runs (123 atoms): 463 to 954 s each on 16 vCPUs (AMD EPYC, Intel Xeon).", "melt and quench of the insulator on the channel with PET-MAD, 10 runs (243 atoms): 631 to 1,514 s each on 16 vCPUs (AMD EPYC, Intel Xeon).", "r²SCAN relaxation of the stack in our DFT code, 10 runs (243 atoms): 106 to 282 s each on 16 vCPUs (AMD EPYC)."]}